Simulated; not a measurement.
{"property": "XPS core-level shifts at a defect", "host": "silicon", "formula": "Si", "space_group": "Fd-3m", "defect": "an interstitial Ta", "symbol": "Ta_i(-1)", "charge": -1, "series": ["Core-level shifts of the host's atoms around an interstitial guest in silicon"], "method": "Every value is calculated by DFT, and not measured, in the plane-wave PAW program VASP 6.6.1. The cell has 216 sites, on a lattice from r²SCAN in our DFT code, with one mean-value k-point, a cutoff of 320 eV and the PAW files Si_GW and Ta_pv. The start is the lowest state of this charge in an earlier search of many sites, shapes and spins, in r²SCAN and HSE06. Its relaxation is in the meta-GGA r²SCAN, as a closed shell. That state's bonds, charges and core levels are used to choose at most three atoms, within 5.5 Å of the defect. On that structure, r²SCAN, the screened hybrid HSE06 and the GGA PBEsol give each one's binding energy as the difference of two total energies (ΔSCF), without and with a whole core hole. Its electron leaves the cell, the valence electrons relax, and the atoms and the other core electrons are held. The hole has no spin, and there is no spin–orbit coupling. Such an energy holds a constant of the PAW file, so only its shift is given, from a reference in the same supercell. Our own code aligns each cell with the perfect one by its far atoms' core levels, and takes out the potential of a charged defect's images, as Kumagai and Oba's point charges (Phys. Rev. B 89, 195205) in the crystal's calculated static permittivity. The warm-ups start from neutral atoms' density, which in a charged cell draws a harmless warning from VASP's mixer (BRMIX).", "definitions": "A positive shift is to a higher binding energy. It's that between two peaks of one sample, with one Fermi level, in the limit of few defects. A defect that moves the Fermi level also moves all the peaks together, which isn't counted. A charged defect's own potential is counted, with no screening by free carriers or by a nearby defect of the other sign. The initial-state part is from the Kohn–Sham core level in the ground state, and the screening part is the rest, which is negative where the electrons screen the hole better than at the reference. The final state is the one that an SCF with a closed shell reached, and there are no satellites, widths or intensities. Few atoms lie beside a dilute defect, so a shift doesn't show that its peak could be seen. A small v is a vacancy.", "lab_check": "This method missed its lab check, whose mark was a mean miss of 25%. On 36 shifts of a host's atom with one or two known bonds changed, r²SCAN's mean miss was 0.63 eV, or 56% of the measured shifts' mean size (59% in HSE06 and 52% in PBEsol). Of the 34 that were measured at 0.3 eV or more, it gave 33 the right sign and 1 almost no shift, but it gave the smaller shift of Si–H in silicon the wrong sign. All are lines of O, C, Si, Ge or As, so no metal's line was checked, and none was measured at a lone defect in a bulk crystal. They are of the same bond at a surface, at an interface or in a film, where its strain, screening and charge differ. Our shift was too large in 13 of the 14 where our defect was charged (mostly O–H), and too small in 15 of the 22 where it was neutral. On 6 shifts between two forms of a guest, mostly in heavily doped or implanted samples, r²SCAN's mean miss was 2.55 eV (89%), with every sign right. Most of that miss is from two shifts in SiO₂ between forms of opposite charge, which it made about 2.5 times too large.", "known_error": "In our tests in r²SCAN, a cell about twice as large moved 35 shifts at 16 charged defects by a mean 0.02 eV (1.5% of their mean size) and at most 0.08, and 12 shifts at 6 neutral ones by a mean 0.04 eV (6%) and at most 0.15, at a deep defect in silicon. A cutoff of 600 eV with harder PAW files for the light elements moved 20 shifts by a mean 0.01 eV (0.7%). Like atoms' core levels in the perfect cells differ by up to 0.04 eV, and mostly by under 0.01, so a shift of under 0.1 eV means little. Searching 47 defects again, with three times the random moves, found a state that was over 0.1 eV lower at 5 of their 154 stable charges (3%), all in oxides.", "notes": ["Ta's own line isn't given, as this defect is the reference for Ta's other forms in this crystal.", "With one k-point, atoms that should be alike beside a deep defect in silicon can differ in their places and shifts, and the most shifted of them is the one given. ", "In our tests on a few gas molecules, the frozen core of this PAW file for Si made Si 2p shifts about 10% larger than all-electron ΔSCF's in PySCF with bonds to F or Cl, and about 20% with bonds to O."], "lines": [{"line": "Si 2p", "atom": "Si11", "which": "the Si whose bonds the defect changes most, or one of several such, which is on or near a site of its own, 2.8 Å from the nearest part of the defect", "neighbours_in_r²SCAN": "4 Si at 2.34 to 2.42 Å and 1 Ta at 2.77 Å", "against": "the line of Si in the perfect crystal", "shift_eV": {"r²SCAN": -0.34, "HSE06": -0.37, "PBEsol": -0.27}, "agreement_between_methods": "The three methods agree on the sign. They span 0.10 eV, or 31% of their mean size.", "parts_in_r²SCAN_eV": {"initial_state": -0.21, "screening": -0.13}, "alignment_and_images_included_in_r²SCAN_eV": -0.16, "reference_sites_in_r²SCAN": [{"neighbours": "4 Si at 2.36 Å"}]}], "structure_in_r²SCAN": {"shape": "One Ta lies between the sites, with 10 Si at 2.44 to 2.77 Å.", "largest_force_eV_per_Å": 0.01, "triplet_above_the_closed_shell_at_this_structure_and_k_point_eV": 0.4, "nearest_and_most_shifted_atoms": {"columns": "atom, x, y and z (Å from the defect's middle), and initial-state shift (eV; Si 2p) from its own site in the perfect crystal, or for one of the defect's own atoms from its reference", "rows": ["Ta1 0.000 0.000 0.000 –", "Si2 1.411 1.412 -1.412 +0.10", "Si3 1.423 -1.423 1.424 +0.10", "Si4 -1.424 -1.423 -1.422 +0.10", "Si5 -1.423 1.425 1.423 +0.10", "Si6 -2.765 0.012 -0.010 -0.21", "Si7 0.011 0.013 2.766 -0.21", "Si8 0.011 -2.766 -0.012 -0.21", "Si9 2.767 -0.003 0.003 -0.21", "Si10 -0.003 -0.003 -2.767 -0.21", "Si11 -0.004 2.768 0.004 -0.21", "Si12 -1.363 -1.363 4.077 -0.21", "Si13 -1.363 -4.077 1.364 -0.21", "Si14 -4.077 -1.363 1.364 -0.21", "Si15 4.076 1.363 1.373 -0.23", "Si16 -1.373 1.363 -4.076 -0.23", "Si17 -1.374 4.077 -1.363 -0.23", "Si18 -4.084 1.370 -1.369 -0.24", "Si19 1.370 -4.085 -1.370 -0.23", "Si20 1.370 1.370 4.085 -0.24", "Si21 2.726 -2.728 -2.726 -0.25", "Si22 -2.728 2.726 -2.726 -0.25", "Si23 2.726 2.726 2.728 -0.25"]}, "primitive_cell_Å": ["0.0000 2.7221 -2.7221", "-2.7221 -2.7221 0.0000", "0.0000 2.7221 2.7221"], "supercell_matrix": [[-3, -6, -3], [-3, 0, 3], [-3, 0, -3]], "nearest_image_Å": 16.3}, "run_times": ["r²SCAN relaxation in VASP, with core levels and a triplet's single point (217 atoms): 1,089 s on 16 vCPUs (AMD EPYC).", "r²SCAN relaxation of the perfect cell in VASP, with core levels and Bader charges (216 atoms): 466 s on 16 vCPUs (AMD EPYC).", "r²SCAN single point in VASP, and its Bader charges in critic2 (216 atoms): 447 s on 16 vCPUs (Intel Xeon).", "r²SCAN single points without a core hole and with each, in VASP, from a semilocal warm-up, 2 runs (216 to 217 atoms): 488 to 630 s each on 16 vCPUs (AMD EPYC, Intel Xeon).", "HSE06 single point without a core hole, in VASP, from a semilocal warm-up, 2 runs (216 to 217 atoms): 1,251 to 1,610 s each on 16 vCPUs (AMD EPYC).", "HSE06 single point with a core hole, in VASP, from a semilocal warm-up, 2 runs (216 to 217 atoms): 870 to 1,288 s each on 16 vCPUs (AMD EPYC).", "PBEsol single points without a core hole and with each, in VASP, from a semilocal warm-up, 2 runs (216 to 217 atoms): 297 to 328 s each on 16 vCPUs (AMD EPYC, Intel Xeon).", "PBEsol single point without a core hole, in VASP, from a semilocal warm-up (216 atoms): 156 s on 16 vCPUs (AMD EPYC)."]}